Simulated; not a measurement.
{"formula": "PbNp2Br8", "space_group": "C2/m", "property": "magnetic ground state among collinear orders", "method": {"name": "r²SCAN+rVV10", "program": "dft", "known_error": "On compounds of Ce, Yb and the actinides in our tests, it told rightly whether a magnet has a net moment or is an antiferromagnet in 29 of 41, and gave moments to 30 of 43 that have no magnetic order."}, "notes": ["The moments are spins alone, and a site's is that within a sphere whose radius is about 0.4 of its atom's shortest bond.", "The values with spin–orbit coupling rest on a further run, with no atom moved and the spins started along c. All the others leave it out. A small change in an actinide's spin doesn't show that the coupling matters little.", "A partly filled 5f shell has several states in r²SCAN, and a calculation can end in one that is up to 0.1 eV per atom above the lowest, with another gap and another ranking of the magnetic orders.", "The moments on neptunium are the spins alone, without the orbital moment, which opposes the spin and is usually as large or larger. The real moments on neptunium, and their order, may be quite different, or they may vanish.", "r²SCAN puts the filled 5f levels of neptunium too high and the empty ones too low, so the real gap may be much wider than r²SCAN's, as it was by 1.5 to 2 eV in our tests of three dioxides.", "With spin–orbit coupling a gap in r²SCAN+rVV10 is usually too narrow, so it needn't be nearer the real one than the gap without."], "caution": "Some of these results are doubtful; see the notes after them.", "values": {"magnetic_order": "ferromagnetic", "kind_of_order_is_decided_in_this_method": false, "net_moment_μB_per_formula_unit": 8.0, "magnetisation_T": 0.27, "site_moments_μB": {"Np": 3.77}, "with_spin_orbit": {"sizes_of_spin_moments_μB": {"Np": 3.65}, "net_spin_moment_μB_per_formula_unit": 7.77}, "without_it_on_the_same_k_points": {"sizes_of_spin_moments_μB": {"Np": 3.77}, "net_spin_moment_μB_per_formula_unit": 8.0}}, "structure": {"cell": {"a": 21.698, "b": 4.194, "c": 7.725, "beta": 90.57}, "sites": [["Pb", "2a", 0, 0, 0], ["Np", "4i", 0.339, 0, 0.6653], ["Br", "4i", 0.1107, 0, 0.5527], ["Br", "4i", 0.1407, 0, 0.0484], ["Br", "4i", 0.2636, 0, 0.3168], ["Br", "4i", 0.48, 0, 0.7306]], "relaxed_in": "r²SCAN+rVV10", "starting_structure": "a calculated one from the Alexandria database"}, "ground_state": {"method": "r²SCAN+rVV10", "program": "dft", "energy_above_hull_meV_per_atom": 43}, "notes_on_the_results": {"notes": ["By their coarse meshes of k-points, the list's energies can be several meV off.", "The magnetic order is undecided, since the lowest states are too close to rank with confidence. One of them has opposed spins and no net moment, and the values are for another.", "This is the lowest state found from 16 collinear starts. The list's distances and energies, per Np, are from rougher runs with fewer k-points, on the structure relaxed from parallel spins. With the full k-points, and relaxed only where that promised a gain, the best other state lies 0.1 meV per Np higher. The gap depends on the order: in r²SCAN+rVV10 and on the same k-points, another state, with opposed spins and no net moment, has a gap that is 0.05 eV wider. The list leaves out further states, from +1.3 up."]}}